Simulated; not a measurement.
{"series": "Permittivity and gap: perovskite SrTiO₃ with 4 M for Sr in 8 formula units, with its cations in a quasi-random order, as a (001) film clamped to the lattice of SrVO₃", "what_changes": "M", "about": "These values are gathered from the members' own records, and the series may have further members that aren't given here. A pair of members is compared in the methods that have both. The methods disagree on it if two put it in opposite orders, each by more than any stated margin, and it's otherwise too close to tell if one is within that margin. Signs are counted likewise. A percentage is null where the mean size is within the margin. Agreement between methods doesn't show that they're right.", "quantities": [{"quantity": "1000 over the static permittivity normal to the film", "methods_and_checks": ["DFT in VASP at 0 K, in small ordered cells, from structures that the learned potential PET-MAD proposed. Each functional has its own relaxations. A ferroelectric cell's permittivity is that of one frozen domain. So a dopant or strain that makes it more polar can lower it here, and yet raise it at room temperature, by bringing the Curie point nearer. No such permittivity has a check against measurements. Of the checks against measurements that bear on such cells, r²SCAN+rVV10 passed 2 and missed 4, as the members' records say. It missed the check of changes with doping and alloying. A doped cell is one arrangement in one shape of cell, either of which can decide the sign of a change. Undoped SrTiO₃ is slightly ferroelectric here in r²SCAN+rVV10 and PBEsol, but not in the LDA, so a change that undoes this can raise its permittivity. The real crystal isn't polar even when cold, because of its ions' quantum motion, which is left out here."], "members": [{"member": "Ba", "note": "As the cell repeats, its added Ba atoms form an endless network of sites under 4 Å apart. By formal charges, its ions' shifts give a polarisation in µC/cm² of 37.9 in r²SCAN+rVV10, 41.5 in PBEsol and 35.2 in the LDA. Its own record lists a doubt.", "r²SCAN+rVV10": 48.0, "PBEsol": 47.7, "LDA": 39.9}, {"member": "Ca", "note": "As the cell repeats, its added Ca atoms form an endless network of sites under 4 Å apart. Its own record lists a doubt."}]}, {"quantity": "1000 over the mean static permittivity", "methods_and_checks": ["DFT in VASP at 0 K, in small ordered cells, from structures that the learned potential PET-MAD proposed. Each functional has its own relaxations. A ferroelectric cell's permittivity is that of one frozen domain. So a dopant or strain that makes it more polar can lower it here, and yet raise it at room temperature, by bringing the Curie point nearer. No such permittivity has a check against measurements. Of the checks against measurements that bear on such cells, r²SCAN+rVV10 passed 2 and missed 4, as the members' records say. It missed the check of changes with doping and alloying. A doped cell is one arrangement in one shape of cell, either of which can decide the sign of a change. Undoped SrTiO₃ is slightly ferroelectric here in r²SCAN+rVV10 and PBEsol, but not in the LDA, so a change that undoes this can raise its permittivity. The real crystal isn't polar even when cold, because of its ions' quantum motion, which is left out here."], "members": [{"member": "Ba", "note": "As the cell repeats, its added Ba atoms form an endless network of sites under 4 Å apart. By formal charges, its ions' shifts give a polarisation in µC/cm² of 37.9 in r²SCAN+rVV10, 41.5 in PBEsol and 35.2 in the LDA. Its own record lists a doubt.", "r²SCAN+rVV10": 23.7, "PBEsol": 23.3, "LDA": 23.3}, {"member": "Ca", "note": "As the cell repeats, its added Ca atoms form an endless network of sites under 4 Å apart. Its own record lists a doubt."}]}, {"quantity": "the permittivity between fields of ±1 MV/cm normal to the film", "methods_and_checks": ["DFT in VASP at 0 K, in small ordered cells, from structures that the learned potential PET-MAD proposed. Each functional has its own relaxations. Of the checks against measurements that bear on such cells, r²SCAN+rVV10 passed none and missed 1, as the members' records say. A doped cell is one arrangement in one shape of cell, either of which can decide the sign of a change."], "members": [{"member": "Ba", "note": "As the cell repeats, its added Ba atoms form an endless network of sites under 4 Å apart. Its own record lists a doubt.", "PBEsol": 21.0, "LDA": 25.2}, {"member": "Ca", "note": "As the cell repeats, its added Ca atoms form an endless network of sites under 4 Å apart. The field switches it in the LDA. Its own record lists a doubt."}]}, {"quantity": "the gap, in eV", "methods_and_checks": ["DFT in VASP at 0 K, in small ordered cells, from structures that the learned potential PET-MAD proposed. Each functional has its own relaxations, but for the hybrids and any G₀W₀, which are on the r²SCAN+rVV10 structures. Of the checks against measurements that bear on such cells, HSE06 passed 1 and missed none, as the members' records say. A doped cell is one arrangement in one shape of cell, either of which can decide the sign of a change."], "members": [{"member": "Ba", "note": "As the cell repeats, its added Ba atoms form an endless network of sites under 4 Å apart. Its own record lists a doubt.", "r²SCAN+rVV10": 2.36, "PBEsol": 1.95, "LDA": 1.93, "HSE06": 3.51, "dielectric-dependent hybrid": 3.55}, {"member": "Ca", "note": "As the cell repeats, its added Ca atoms form an endless network of sites under 4 Å apart. Its own record lists a doubt.", "r²SCAN+rVV10": 2.58, "PBEsol": 2.18, "LDA": 2.17, "HSE06": 3.73, "dielectric-dependent hybrid": 3.69}], "agreement": {"margin": 0.02, "all methods": {"on_each_member's_sign": {"agree": 2, "disagree": 0}, "on_each_pair's_order": {"agree": 1, "disagree": 0}}, "PBEsol against r²SCAN+rVV10": {"on_each_member's_sign": {"agree": 2, "disagree": 0}, "on_each_pair's_order": {"agree": 1, "disagree": 0}, "mean_difference": -0.405, "mean_absolute_difference_in_changes_between_members_as_percent_of_their_mean_size": 4.5}, "LDA against r²SCAN+rVV10": {"on_each_member's_sign": {"agree": 2, "disagree": 0}, "on_each_pair's_order": {"agree": 1, "disagree": 0}, "mean_difference": -0.42, "mean_absolute_difference_as_percent_of_the_mean_size": 17.0, "mean_absolute_difference_in_changes_between_members_as_percent_of_their_mean_size": 9.1}, "HSE06 against r²SCAN+rVV10": {"on_each_member's_sign": {"agree": 2, "disagree": 0}, "on_each_pair's_order": {"agree": 1, "disagree": 0}, "mean_difference": 1.15, "mean_absolute_difference_as_percent_of_the_mean_size": 46.6, "mean_absolute_difference_in_changes_between_members_as_percent_of_their_mean_size": 0.0}, "dielectric-dependent hybrid against r²SCAN+rVV10": {"on_each_member's_sign": {"agree": 2, "disagree": 0}, "on_each_pair's_order": {"agree": 1, "disagree": 0}, "mean_difference": 1.15, "mean_absolute_difference_as_percent_of_the_mean_size": 46.6, "mean_absolute_difference_in_changes_between_members_as_percent_of_their_mean_size": 36.4}}}]}